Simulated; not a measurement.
{"series": "HfO2 with n uncompensated anion vacancies, in a cell of 32 formula units, stress-free", "what_changes": "the number n", "about": "These values are gathered from the members' own records, and the series may have further members that aren't given here. A pair of members is compared in the methods that have both. The methods disagree on it if two put it in opposite orders, each by more than any stated margin, and it's otherwise too close to tell if one is within that margin. Signs are counted likewise. A percentage is null where the mean size is within the margin. Agreement between methods doesn't show that they're right.", "quantities": [{"quantity": "the monoclinic (P2₁/c) phase's energy over the polar phase's, in meV per formula unit", "methods_and_checks": ["DFT, from structures that the learned potential PET-MAD proposed. Each semilocal functional has its own relaxations, and any other method is a single point on those of r²SCAN+rVV10. The nearest checks against measurements follow, for r²SCAN+rVV10. The tetragonal phase's energy over the monoclinic's at 0 K, against the heats of that change in hot HfO2 and ZrO2: 28% too high on 2 values (mark 30%); the change is 98% off. This missed our marks. Whether the dopants with which one lab found a high remanent polarisation (Y, La, Sr, Ba, Nd, Sm and Er) favour polar over monoclinic HfO2, at 6.25%, more than those with a low one (Al, Ga, In, Mg, Co and Ni): 42 of 42 pairs go the right way. This met our marks. The order within either group wasn't tested. Which way HfO2's phases move with more Y, Sr, Ba, Mg or Ce, against experiment: 5 of 6 go the right way. This met our marks. The wrong one is Mg's."], "members": [{"member": "n = 0 (Hf32O64)", "r²SCAN+rVV10": -44.2, "r²SCAN": -61.7, "PBEsol": -60.8, "LDA": -49.6, "HSE06": -69.3, "RPA@r²SCAN": -45.1}, {"member": "n = 1 (Hf32O63)", "r²SCAN+rVV10": -38.6, "PBEsol": -55.1, "LDA": -43.8, "HSE06": -63.6}, {"member": "n = 2 (Hf32O62)", "r²SCAN+rVV10": -35.2, "r²SCAN": -52.7, "PBEsol": -51.3, "LDA": -41.5, "HSE06": -60.4}, {"member": "n = 3 (Hf32O61)", "r²SCAN+rVV10": -32.9, "r²SCAN": -49.8, "PBEsol": -48.6, "LDA": -39.1, "HSE06": -56.9}, {"member": "n = 4 (Hf32O60)", "r²SCAN+rVV10": -30.6, "r²SCAN": -47.3, "PBEsol": -47.5, "LDA": -38.9, "HSE06": -54.1}]}, {"quantity": "the tetragonal (P4₂/nmc) phase's energy over the polar phase's, in meV per formula unit", "methods_and_checks": ["DFT, from structures that the learned potential PET-MAD proposed. Each semilocal functional has its own relaxations, and any other method is a single point on those of r²SCAN+rVV10. The nearest checks against measurements follow, for r²SCAN+rVV10. The tetragonal phase's energy over the monoclinic's at 0 K, against the heats of that change in hot HfO2 and ZrO2: 28% too high on 2 values (mark 30%); the change is 98% off. This missed our marks. Whether the dopants with which one lab found a high remanent polarisation (Y, La, Sr, Ba, Nd, Sm and Er) favour polar over monoclinic HfO2, at 6.25%, more than those with a low one (Al, Ga, In, Mg, Co and Ni): 42 of 42 pairs go the right way. This met our marks. The order within either group wasn't tested. Which way HfO2's phases move with more Y, Sr, Ba, Mg or Ce, against experiment: 5 of 6 go the right way. This met our marks. The wrong one is Mg's."], "members": [{"member": "n = 0 (Hf32O64)", "r²SCAN+rVV10": 81.3, "r²SCAN": 82.7, "PBEsol": 75.3, "LDA": 68.3, "HSE06": 77.2, "RPA@r²SCAN": 74.4}, {"member": "n = 1 (Hf32O63)", "r²SCAN+rVV10": 77.7, "r²SCAN": 79.1, "PBEsol": 72.9, "LDA": 65.8, "HSE06": 73.5}, {"member": "n = 2 (Hf32O62)", "r²SCAN+rVV10": 73.6, "r²SCAN": 75.1, "PBEsol": 69.4, "LDA": 61.9, "HSE06": 69.3}, {"member": "n = 3 (Hf32O61)", "note": "Its own record lists a doubt. Of the Hf and Zr that could have eight bonds in the tetragonal cell, fewer keep them in r²SCAN (65%) than in r²SCAN+rVV10 (100%). So that cell has distorted there, and part of the difference between the functionals is one of structure.", "r²SCAN+rVV10": 68.2, "PBEsol": 64.2, "LDA": 56.4, "HSE06": 64.0}, {"member": "n = 4 (Hf32O60)", "note": "Its own record lists a doubt. The cell that is listed as tetragonal is so only on average. It has distorted with the cell's own period, and only 62% of the Hf and Zr that could have eight bonds keep them. An undistorted tetragonal phase would lie higher.", "r²SCAN+rVV10": 60.2, "r²SCAN": 59.8, "PBEsol": 52.1, "LDA": 45.2}]}, {"quantity": "the polar phase's gap, in eV", "methods_and_checks": ["DFT, from structures that the learned potential PET-MAD proposed. Each semilocal functional has its own relaxations, and any other method is a single point on those of r²SCAN+rVV10. The gap counts a defect's level. The nearest checks against measurements follow. The HSE06 gap, against a film of Hf0.5Zr0.5O2: 6% too high on 1 value (mark 10%). This met our marks."], "members": [{"member": "n = 0 (Hf32O64)", "r²SCAN+rVV10": 4.98, "r²SCAN": 4.98, "PBEsol": 4.38, "LDA": 4.37, "HSE06": 6.14, "G₀W₀@r²SCAN": 6.47}, {"member": "n = 1 (Hf32O63)", "r²SCAN+rVV10": 2.1, "r²SCAN": 2.08, "PBEsol": 1.73, "LDA": 1.67, "HSE06": 2.76}, {"member": "n = 2 (Hf32O62)", "r²SCAN+rVV10": 1.6, "r²SCAN": 1.58, "PBEsol": 1.3, "LDA": 1.28, "HSE06": 2.17}, {"member": "n = 3 (Hf32O61)", "r²SCAN+rVV10": 1.26, "r²SCAN": 1.25, "PBEsol": 1.03, "LDA": 1.02, "HSE06": 1.79}, {"member": "n = 4 (Hf32O60)", "r²SCAN+rVV10": 0.98, "r²SCAN": 0.95, "PBEsol": 0.83, "LDA": 0.86, "HSE06": 1.44}], "agreement": {"margin": 0.03, "all methods": {"on_each_member's_sign": {"agree": 5, "disagree": 0}, "on_each_pair's_order": {"agree": 10, "disagree": 0}}, "r²SCAN against r²SCAN+rVV10": {"on_each_member's_sign": {"agree": 5, "disagree": 0}, "on_each_pair's_order": {"agree": 10, "disagree": 0}, "mean_difference": -0.016, "mean_absolute_difference_as_percent_of_the_mean_size": 0.7, "mean_absolute_difference_in_changes_between_members_as_percent_of_their_mean_size": 0.8}, "PBEsol against r²SCAN+rVV10": {"on_each_member's_sign": {"agree": 5, "disagree": 0}, "on_each_pair's_order": {"agree": 10, "disagree": 0}, "mean_difference": -0.33, "mean_absolute_difference_as_percent_of_the_mean_size": 15.1, "mean_absolute_difference_in_changes_between_members_as_percent_of_their_mean_size": 11.8}, "LDA against r²SCAN+rVV10": {"on_each_member's_sign": {"agree": 5, "disagree": 0}, "on_each_pair's_order": {"agree": 10, "disagree": 0}, "mean_difference": -0.344, "mean_absolute_difference_as_percent_of_the_mean_size": 15.8, "mean_absolute_difference_in_changes_between_members_as_percent_of_their_mean_size": 13.2}, "HSE06 against r²SCAN+rVV10": {"on_each_member's_sign": {"agree": 5, "disagree": 0}, "on_each_pair's_order": {"agree": 10, "disagree": 0}, "mean_difference": 0.676, "mean_absolute_difference_as_percent_of_the_mean_size": 31.0, "mean_absolute_difference_in_changes_between_members_as_percent_of_their_mean_size": 17.3}}}, {"quantity": "the barrier to uniform reversal by the tetragonal structure, in meV per formula unit", "methods_and_checks": ["DFT, from structures that the learned potential PET-MAD proposed. Each semilocal functional has its own relaxations, and any other method is a single point on those of r²SCAN+rVV10. A barrier is its top over the starting state, so it leaves out the larger climb from any lower structure on the way. Barriers have no measured values. The nearest checks against measurements follow, for r²SCAN+rVV10. The steepest slope of a uniform reversal's energy against its polarisation, on the route where it's least, against the coercive fields along c of (111) HfO2 films with Ce, Y or Zr: 7.7 times as large on 5 values (mark 50%). This missed our marks. Films switch by nuclei and moving walls."], "members": [{"member": "n = 0 (Hf32O64)", "r²SCAN+rVV10": 85.6, "r²SCAN": 84.6, "PBEsol": 79.8, "LDA": 78.9, "HSE06": 80.2, "RPA@r²SCAN": 83.9}, {"member": "n = 1 (Hf32O63)", "r²SCAN+rVV10": 83.1, "r²SCAN": 81.9, "PBEsol": 78.2, "LDA": 77.4, "HSE06": 77.2}, {"member": "n = 2 (Hf32O62)", "r²SCAN+rVV10": 80.4, "r²SCAN": 79.1, "PBEsol": 76.1, "LDA": 75.4, "HSE06": 74.2}, {"member": "n = 3 (Hf32O61)", "r²SCAN+rVV10": 78.7, "r²SCAN": 77.4, "PBEsol": 74.8, "LDA": 73.7, "HSE06": 72.3}, {"member": "n = 4 (Hf32O60)", "r²SCAN+rVV10": 73.9, "r²SCAN": 73.0, "PBEsol": 70.4, "LDA": 68.5, "HSE06": 67.5}], "agreement": {"margin": 2.0, "all methods": {"on_each_member's_sign": {"agree": 5, "disagree": 0}, "on_each_pair's_order": {"agree": 7, "disagree": 0, "too_close_to_tell": 3}}, "r²SCAN against r²SCAN+rVV10": {"on_each_member's_sign": {"agree": 5, "disagree": 0}, "on_each_pair's_order": {"agree": 9, "disagree": 0, "too_close_to_tell": 1}, "mean_difference": -1.14, "mean_absolute_difference_as_percent_of_the_mean_size": 1.4, "mean_absolute_difference_in_changes_between_members_as_percent_of_their_mean_size": 4.0}, "PBEsol against r²SCAN+rVV10": {"on_each_member's_sign": {"agree": 5, "disagree": 0}, "on_each_pair's_order": {"agree": 8, "disagree": 0, "too_close_to_tell": 2}, "mean_difference": -4.48, "mean_absolute_difference_as_percent_of_the_mean_size": 5.6, "mean_absolute_difference_in_changes_between_members_as_percent_of_their_mean_size": 20.1}, "LDA against r²SCAN+rVV10": {"on_each_member's_sign": {"agree": 5, "disagree": 0}, "on_each_pair's_order": {"agree": 7, "disagree": 0, "too_close_to_tell": 3}, "mean_difference": -5.56, "mean_absolute_difference_as_percent_of_the_mean_size": 6.9, "mean_absolute_difference_in_changes_between_members_as_percent_of_their_mean_size": 14.7}, "HSE06 against r²SCAN+rVV10": {"on_each_member's_sign": {"agree": 5, "disagree": 0}, "on_each_pair's_order": {"agree": 9, "disagree": 0, "too_close_to_tell": 1}, "mean_difference": -6.06, "mean_absolute_difference_as_percent_of_the_mean_size": 7.5, "mean_absolute_difference_in_changes_between_members_as_percent_of_their_mean_size": 9.0}}}, {"quantity": "the barrier to uniform reversal across the cation planes, in meV per formula unit", "methods_and_checks": ["DFT, from structures that the learned potential PET-MAD proposed. Each semilocal functional has its own relaxations, and any other method is a single point on those of r²SCAN+rVV10. A barrier is its top over the starting state, so it leaves out the larger climb from any lower structure on the way. Barriers have no measured values. The nearest checks against measurements follow, for r²SCAN+rVV10. The steepest slope of a uniform reversal's energy against its polarisation, on the route where it's least, against the coercive fields along c of (111) HfO2 films with Ce, Y or Zr: 7.7 times as large on 5 values (mark 50%). This missed our marks. Films switch by nuclei and moving walls."], "members": [{"member": "n = 0 (Hf32O64)", "r²SCAN+rVV10": 167.7, "r²SCAN": 182.0, "PBEsol": 170.5, "LDA": 166.2, "HSE06": 200.1, "RPA@r²SCAN": 180.2}, {"member": "n = 1 (Hf32O63)", "r²SCAN+rVV10": 158.5, "r²SCAN": 174.0, "PBEsol": 158.8, "LDA": 152.1, "HSE06": 191.7}, {"member": "n = 2 (Hf32O62)", "r²SCAN+rVV10": 146.4, "r²SCAN": 163.2, "PBEsol": 146.9, "LDA": 137.1, "HSE06": 181.4}, {"member": "n = 3 (Hf32O61)", "r²SCAN+rVV10": 131.8, "r²SCAN": 149.8, "PBEsol": 130.9, "LDA": 118.1, "HSE06": 168.4}, {"member": "n = 4 (Hf32O60)", "r²SCAN+rVV10": 114.7, "r²SCAN": 134.1, "PBEsol": 112.4, "LDA": 96.3, "HSE06": 153.5}], "agreement": {"margin": 2.0, "all methods": {"on_each_member's_sign": {"agree": 5, "disagree": 0}, "on_each_pair's_order": {"agree": 10, "disagree": 0}}, "r²SCAN against r²SCAN+rVV10": {"on_each_member's_sign": {"agree": 5, "disagree": 0}, "on_each_pair's_order": {"agree": 10, "disagree": 0}, "mean_difference": 16.8, "mean_absolute_difference_as_percent_of_the_mean_size": 11.7, "mean_absolute_difference_in_changes_between_members_as_percent_of_their_mean_size": 9.6}, "PBEsol against r²SCAN+rVV10": {"on_each_member's_sign": {"agree": 5, "disagree": 0}, "on_each_pair's_order": {"agree": 10, "disagree": 0}, "mean_difference": 0.08, "mean_absolute_difference_as_percent_of_the_mean_size": 0.9, "mean_absolute_difference_in_changes_between_members_as_percent_of_their_mean_size": 8.7}, "LDA against r²SCAN+rVV10": {"on_each_member's_sign": {"agree": 5, "disagree": 0}, "on_each_pair's_order": {"agree": 10, "disagree": 0}, "mean_difference": -9.86, "mean_absolute_difference_as_percent_of_the_mean_size": 6.9, "mean_absolute_difference_in_changes_between_members_as_percent_of_their_mean_size": 31.0}, "HSE06 against r²SCAN+rVV10": {"on_each_member's_sign": {"agree": 5, "disagree": 0}, "on_each_pair's_order": {"agree": 10, "disagree": 0}, "mean_difference": 35.2, "mean_absolute_difference_as_percent_of_the_mean_size": 24.5, "mean_absolute_difference_in_changes_between_members_as_percent_of_their_mean_size": 12.2}}}, {"quantity": "the barrier on the lowest free path found, in meV per formula unit", "methods_and_checks": ["DFT, from structures that the learned potential PET-MAD proposed. Each semilocal functional has its own relaxations, and any other method is a single point on those of r²SCAN+rVV10. A barrier is its top over the starting state, so it leaves out the larger climb from any lower structure on the way. On a free path the rows of atoms needn't reverse in step, so its barrier depends on the cell's size. The main method is r²SCAN+rVV10. The other methods have only the saddle that is highest in the main one. Barriers have no measured values. The nearest checks against measurements follow, for r²SCAN+rVV10. The steepest slope of a uniform reversal's energy against its polarisation, on the route where it's least, against the coercive fields along c of (111) HfO2 films with Ce, Y or Zr: 7.7 times as large on 5 values (mark 50%). This missed our marks. Films switch by nuclei and moving walls."], "members": [{"member": "n = 0 (Hf32O64)", "r²SCAN+rVV10": 60.9, "r²SCAN": 65.4, "PBEsol": 60.0, "LDA": 59.7}, {"member": "n = 1 (Hf32O63)", "r²SCAN+rVV10": 61.2, "r²SCAN": 65.3, "PBEsol": 59.3, "LDA": 58.9}, {"member": "n = 2 (Hf32O62)", "note": "Its own record lists a doubt. ", "r²SCAN": 64.8, "PBEsol": 58.4, "LDA": 57.5, "HSE06": 70.6}, {"member": "n = 3 (Hf32O61)", "note": "Its own record lists a doubt. r²SCAN+rVV10 found no saddle near the free path's top, which was only relaxed across PET-MAD's path, and wasn't relaxed in other functionals. ", "HSE06": 66.8}, {"member": "n = 4 (Hf32O60)", "note": "Its own record lists a doubt. In LDA no saddle was found near the free path's top, so it has no value there. ", "PBEsol": 47.9, "HSE06": 62.9}]}, {"quantity": "the polarisation that reverses by the tetragonal structure, in μC/cm²", "methods_and_checks": ["DFT, from structures that the learned potential PET-MAD proposed. Each semilocal functional has its own relaxations, and any other method is a single point on those of r²SCAN+rVV10. The nearest checks against measurements follow, for r²SCAN+rVV10. The polarisation by the tetragonal route, against spontaneous ones inferred from Y-doped HfO2 films: 12% off on 3 values (mark 20%). This met our marks. That polarisation, against √3 times the remanent one of (111) HfO2 films with Ce, Y or Zr: 2.1 times as large on 5 values (mark 20%); the changes are 46% off; 2 of 2 go the right way. This missed our marks. A remanent value counts only the part of a film that is polar and switches."], "members": [{"member": "n = 0 (Hf32O64)", "r²SCAN+rVV10": 53.9, "r²SCAN": 52.2, "PBEsol": 54.4, "LDA": 56.9}, {"member": "n = 1 (Hf32O63)", "r²SCAN+rVV10": 54.7, "r²SCAN": 52.7, "PBEsol": 55.1, "LDA": 57.6}, {"member": "n = 2 (Hf32O62)", "r²SCAN+rVV10": 55.3, "r²SCAN": 53.2, "PBEsol": 55.8, "LDA": 58.3}, {"member": "n = 3 (Hf32O61)", "r²SCAN": 53.9, "PBEsol": 56.5, "LDA": 59.2}, {"member": "n = 4 (Hf32O60)", "r²SCAN+rVV10": 56.5, "r²SCAN": 54.4, "PBEsol": 57.1, "LDA": 60.0}]}, {"quantity": "the polarisation that reverses across the cation planes, in μC/cm²", "methods_and_checks": ["DFT, from structures that the learned potential PET-MAD proposed. Each semilocal functional has its own relaxations, and any other method is a single point on those of r²SCAN+rVV10. The nearest checks against measurements follow, for r²SCAN+rVV10. The polarisation by the tetragonal route, against spontaneous ones inferred from Y-doped HfO2 films: 12% off on 3 values (mark 20%). This met our marks. That polarisation, against √3 times the remanent one of (111) HfO2 films with Ce, Y or Zr: 2.1 times as large on 5 values (mark 20%); the changes are 46% off; 2 of 2 go the right way. This missed our marks. A remanent value counts only the part of a film that is polar and switches."], "members": [{"member": "n = 0 (Hf32O64)", "r²SCAN+rVV10": 68.2, "r²SCAN": 69.3, "PBEsol": 67.7, "LDA": 67.4}, {"member": "n = 1 (Hf32O63)", "r²SCAN+rVV10": 67.4, "r²SCAN": 68.8, "PBEsol": 67.1, "LDA": 66.6}, {"member": "n = 2 (Hf32O62)", "r²SCAN+rVV10": 66.9, "r²SCAN": 68.3, "PBEsol": 66.5, "LDA": 66.0}, {"member": "n = 3 (Hf32O61)", "r²SCAN+rVV10": 66.2, "r²SCAN": 67.6, "PBEsol": 65.7, "LDA": 65.1}, {"member": "n = 4 (Hf32O60)", "r²SCAN+rVV10": 65.7, "r²SCAN": 67.1, "PBEsol": 65.1, "LDA": 64.3}], "agreement": {"margin": 0.3, "all methods": {"on_each_member's_sign": {"agree": 5, "disagree": 0}, "on_each_pair's_order": {"agree": 10, "disagree": 0}}, "r²SCAN against r²SCAN+rVV10": {"on_each_member's_sign": {"agree": 5, "disagree": 0}, "on_each_pair's_order": {"agree": 10, "disagree": 0}, "mean_difference": 1.34, "mean_absolute_difference_as_percent_of_the_mean_size": 2.0, "mean_absolute_difference_in_changes_between_members_as_percent_of_their_mean_size": 9.7}, "PBEsol against r²SCAN+rVV10": {"on_each_member's_sign": {"agree": 5, "disagree": 0}, "on_each_pair's_order": {"agree": 10, "disagree": 0}, "mean_difference": -0.46, "mean_absolute_difference_as_percent_of_the_mean_size": 0.7, "mean_absolute_difference_in_changes_between_members_as_percent_of_their_mean_size": 11.3}, "LDA against r²SCAN+rVV10": {"on_each_member's_sign": {"agree": 5, "disagree": 0}, "on_each_pair's_order": {"agree": 10, "disagree": 0}, "mean_difference": -1.0, "mean_absolute_difference_as_percent_of_the_mean_size": 1.5, "mean_absolute_difference_in_changes_between_members_as_percent_of_their_mean_size": 24.2}}}]}